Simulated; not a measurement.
{"formula": "Y2RuSnSi", "space_group": "C2/m", "property": "Mössbauer parameters", "of": {"nucleus": "99Ru"}, "method": {"name": "r²SCAN", "program": "dft", "known_error": "In our tests its isomer shifts missed 11 measured ones by 0.06 mm/s on average, of a range of 1.9."}, "notes": ["The parameters are for atoms at rest. Velocities are for the γ ray of 89.4 keV. The coupling is eQVzz, for the excited level's tabulated quadrupole moment Q of +231 mb (Stone, IAEA, INDC(NDS)-0833, 2021).", "The isomer shift is against Ru metal, from the density at the nucleus by a straight line that is fitted to the measured shifts of 11 sites. Four of those are complex ions, which we calculated in salts of our own choice. We haven't compared this nucleus's calculated couplings with measured ones.", "Spin–orbit coupling is left out, which can move the gradients at and beside Sn. In our tests it moved some heavy elements' by next to nothing, and Bi's in Bi₂Se₃ by over half."], "values": {"sites": {"Ru": {"isomer_shift_mm_per_s": -0.35, "quadrupole_coupling_mm_per_s": 0.29, "Vzz_1e21_V_per_m2": 3.81, "asymmetry": 0.49, "Vzz_axis": "towards a neighbouring Si"}}}, "structure": {"cell": {"a": 10.949, "b": 4.286, "c": 10.606, "beta": 118.43}, "sites": [["Y", "4i", 0.0011, 0, 0.1579], ["Y", "4i", 0.1889, 0, 0.6252], ["Ru", "4i", 0.2642, 0, 0.1156], ["Sn", "4i", 0.4799, 0, 0.6284], ["Si", "4i", 0.346, 0, 0.9375]], "relaxed_in": "r²SCAN", "starting_structure": "a calculated one from the Open Quantum Materials Database"}, "ground_state": {"method": "r²SCAN", "program": "dft", "energy_above_hull_meV_per_atom": 54, "magnetic_order": "none"}, "notes_on_the_results": {"notes": ["By Löwdin's projections, Ru's d orbitals hold 7.52 electrons, and dxy + dx²−y² − (dxz + dyz)/2 − dz² is +0.09, with z along the axis of Vzz. These counts move charge from anions to cations, so they compare only between sites with like neighbours, and to about 0.03 electron. A positive imbalance makes Vzz more positive, but uneven p orbitals, which aren't counted, often outweigh it."]}, "run_times": {"this_property": ["r²SCAN single point with electric field gradients, 2 runs (10 atoms): 25 s (960 k-points) and 37 s (2,304 k-points) on 16 vCPUs (AMD EPYC).", "r²SCAN single point (10 atoms, 480 k-points): 15 s on 16 vCPUs (AMD EPYC).", "Together these used 21 vCPU-minutes."]}}